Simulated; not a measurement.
{"conductor": "RhAl (CsCl type)", "space_group": "Pm-3m (221)", "shape": "a free-standing wire along [111]", "atoms_in_the_bare_cut's_repeat": "Al5Rh5", "nominal_diameter_nm_at_r²SCAN's_lattice": 0.57, "series": ["The wires of RhAl (CsCl type) along [111]"], "about": "The ballistic conductance counts the channels that are open along the current, with the atoms at rest. It's the most that this perfect periodic structure could pass, with ideal contacts, and isn't a resistivity: a real line conducts far less once it's longer than a mean free path, and roughness can scatter its surface's states most.", "method": "Plane-wave PAW DFT in VASP, in r²SCAN, PBEsol, RPBE and PBEsol+SOC, at 450 eV, with the datasets Al and Rh_pv, about 11 Å of vacuum and no dipole correction. The structure is r²SCAN's, and in PBEsol and RPBE it's scaled evenly to that method's own bulk volume, without being relaxed again. PBEsol+SOC adds spin–orbit coupling to PBEsol's converged potential, without further self-consistency. The self-consistent run, which gives the work function, has a Gaussian smearing of 0.06 eV, and k-points that span 60 Å or more. In its fixed potential we took the bands and their slopes at 61 k-points in r²SCAN, on a mesh that is 7 times as fine near the Fermi level. Our own script then continued each level linearly across its cell of that mesh, found the chemical potential at 300 K, and averaged the number of open channels over the electrons' energies. The bulk's values are calculated likewise, along the same direction. The nominal diameter and cross-section are those of a cylinder that holds the conductor's atoms at the bulk's mean volume for an atom. The excess energy is at 0 K, over as much of the bulk crystal as its atoms make. 1 fΩ m² is 10⁻¹⁵ Ω m², and one quantum is 77.5 µS.", "structure_found_by": "Of the round cuts of about this diameter through the crystal, we took the one that breaks the fewest bonds for its girth and keeps near the formula, by a count of bonds and not by DFT. It keeps r²SCAN's bulk lattice along its axis, in the shortest repeat. PBEsol relaxed all its atoms, both as cut and from a shaken start with no symmetry. The shaken one ended no lower, to within 5 meV, so r²SCAN then relaxed the other. Longer repeats and other packings weren't searched, so it needn't be the lowest form, and a real wire might reconstruct or break up. r²SCAN's relaxation has 0.1 eV of smearing, and k-points that span 40 Å or more. With those it also tried a start with parallel moments and one with mixed signs. No moment of 0.1 μB stayed that lowers the cell by 3 meV, so the final runs start with no spin. r²SCAN was also searched again with its final run's settings, from parallel and mixed moments, and the lowest settled state is taken if it's over 3 meV lower, in that method alone and with no further relaxation.", "tests": "Our sums gave free electrons' exact conductance within 1% in one, two and three dimensions, but they can miscount at a node or a small gap, usually upwards, unless the mesh there is very fine. Several metals' bulk conductances are within about 1% of those that a second code, our DFT code, gave by another method, and CoSi's and CuAl2's within 3%. A finer mesh moved most tested bulks' by at most about 1%. In six wires, of Cu, Ru, Mo, NiAl, CoSi and NbAs, a cutoff of 600 eV, 5 Å more vacuum or denser k-points in the self-consistent run moved r²SCAN's conductance by at most 1.3%, its excess energy by 0.2% and its work function by 0.09 eV (2%). Two other settings matter more. ", "lab_check": "The conductance hasn't been checked against measurements. The work functions missed our check, on 24 clean faces of ten elements, in films of 1.5 nm or more, against Derry, Kern and Worth's recommended values (as arXiv:1902.07811 quotes them). On average r²SCAN's were 0.28 eV (5.9%) off, PBEsol's 0.20 eV (4.2%) and RPBE's 0.41 eV (8.7%), mostly too low, where our mark was 5%. Their changes between faces were 38 to 43% off, against a mark of 35%, though about 89% had the right sign.", "doubts": ["Some of these results are doubtful; see the notes after them."], "results": {"r²SCAN": {"ballistic_conductance_along": {"[111]": {"in_quanta_of_2e2_over_h": 0.927, "per_area_of_the_cross_section_per_fOhm_m2": 0.281, "the_bulk's_per_fOhm_m2": 0.418, "over_the_bulk's": 0.671, "quanta_with_the_chemical_potential_shifted_by_eV": {"-0.2": 2.0, "-0.1": 1.77, "+0.1": 2.67, "+0.2": 2.67}, "conductivity_over_the_bulk's_if_all_states_had_one_lifetime": 0.224}}, "gap_eV": 0.05, "density_of_states_at_the_chemical_potential_per_eV_and_atom_of_the_conductor": 0.364, "the_bulk's_density_of_states": 0.217, "work_function_eV": 4.46, "excess_energy_eV_per_atom": 1.469, "excess_energy_per_nominal_surface_J_m2": 2.54}, "PBEsol": {"lengths_scaled_by": 0.9982, "ballistic_conductance_along": {"[111]": {"in_quanta_of_2e2_over_h": 0.95, "per_area_of_the_cross_section_per_fOhm_m2": 0.289, "the_bulk's_per_fOhm_m2": 0.43, "over_the_bulk's": 0.671, "quanta_with_the_chemical_potential_shifted_by_eV": {"-0.2": 1.96, "-0.1": 1.85, "+0.1": 2.74, "+0.2": 2.79}, "conductivity_over_the_bulk's_if_all_states_had_one_lifetime": 0.217}}, "gap_eV": 0.06, "density_of_states_at_the_chemical_potential_per_eV_and_atom_of_the_conductor": 0.442, "the_bulk's_density_of_states": 0.233, "work_function_eV": 4.52, "excess_energy_eV_per_atom": 1.515, "excess_energy_per_nominal_surface_J_m2": 2.63}, "RPBE": {"lengths_scaled_by": 1.0138, "ballistic_conductance_along": {"[111]": {"in_quanta_of_2e2_over_h": 1.07, "per_area_of_the_cross_section_per_fOhm_m2": 0.316, "the_bulk's_per_fOhm_m2": 0.427, "over_the_bulk's": 0.741, "quanta_with_the_chemical_potential_shifted_by_eV": {"-0.2": 1.98, "-0.1": 1.86, "+0.1": 2.77, "+0.2": 2.84}, "conductivity_over_the_bulk's_if_all_states_had_one_lifetime": 0.26}}, "gap_eV": 0.05, "density_of_states_at_the_chemical_potential_per_eV_and_atom_of_the_conductor": 0.462, "the_bulk's_density_of_states": 0.254, "work_function_eV": 4.34, "excess_energy_eV_per_atom": 1.228, "excess_energy_per_nominal_surface_J_m2": 2.07}, "PBEsol+SOC": {"lengths_scaled_by": 0.9982, "ballistic_conductance_along": {"[111]": {"in_quanta_of_2e2_over_h": 1.03, "per_area_of_the_cross_section_per_fOhm_m2": 0.312, "the_bulk's_per_fOhm_m2": 0.429, "over_the_bulk's": 0.726, "quanta_with_the_chemical_potential_shifted_by_eV": {"-0.2": 1.88, "-0.1": 1.88, "+0.1": 2.72, "+0.2": 2.71}, "conductivity_over_the_bulk's_if_all_states_had_one_lifetime": 0.233}}, "gap_eV": 0.05, "density_of_states_at_the_chemical_potential_per_eV_and_atom_of_the_conductor": 0.457, "the_bulk's_density_of_states": 0.234}}, "agreement_on_the_conductance_per_area": {"[111]": {"range_across_methods_as_percent_of_their_mean": 12, "it_is": "below the bulk's in every method"}}, "inside_the_wire": {"about": "In r²SCAN. The shares of the conductance along [111] weigh each state by its projections on the atoms' spheres, which favour d orbitals.", "a_bond_joins_atoms_of_the_ideal_cut_within_A": 3.09, "percent_of_the_bulk's_bonds_lost": 46, "mean_change_in_a_bond's_length_percent": -3.0, "widest_distance_across_between_nuclei_A": 4.6, "percent_of_atoms_that_lost_a_bond": 100, "percent_of_the_conductance_on_those": 100}, "structure_in_r²SCAN": {"repeat_A": [[5.157, 0.0, 0.0]], "currents'_directions": {"[111]": [1.0, 0.0, 0.0]}, "atoms_A": [["Rh", 0.0, 4.025, 6.004], ["Al", 2.579, 4.025, 6.101], ["Rh", 3.499, 5.18, 8.209], ["Al", 0.853, 5.152, 8.126], ["Al", 4.305, 2.898, 8.126], ["Rh", 1.658, 2.87, 8.209], ["Rh", 1.721, 6.276, 6.234], ["Al", 4.321, 6.315, 6.236], ["Al", 0.835, 1.735, 6.236], ["Rh", 3.436, 1.774, 6.235]]}, "notes_on_the_results": {"doubts": ["In r²SCAN, PBEsol, RPBE and PBEsol+SOC it has a gap, so only thermal carriers conduct, and their number is very unsure, as these functionals usually underestimate gaps. The work function is then counted from within that gap."]}, "run_times": ["r²SCAN relaxation of a bulk crystal, in VASP, 2 runs (2 atoms): 19 to 41 s each on 16 vCPUs (AMD EPYC, Intel Xeon).", "r²SCAN bands of a bulk crystal, in VASP (2 atoms): 330 s on 16 vCPUs (AMD EPYC).", "PBEsol relaxation of a bulk crystal, in VASP, 2 runs (2 atoms): 8 to 13 s each on 16 vCPUs (AMD EPYC).", "PBEsol bands of a bulk crystal, in VASP (2 atoms): 99 s on 16 vCPUs (AMD EPYC).", "RPBE relaxation of a bulk crystal, in VASP, 2 runs (2 atoms): 7 to 17 s each on 16 vCPUs (Intel Xeon).", "RPBE bands of a bulk crystal, in VASP (2 atoms): 109 s on 16 vCPUs (AMD EPYC).", "PBEsol bands with spin–orbit coupling of a bulk crystal, in VASP (2 atoms): 433 s on 16 vCPUs (AMD EPYC).", "PBEsol relaxation of a wire, in VASP, 2 runs (10 atoms): 168 to 175 s each on 16 vCPUs (AMD EPYC).", "r²SCAN relaxation of a wire, in VASP (10 atoms): 139 s on 16 vCPUs (Intel Xeon).", "r²SCAN single point of a wire, in VASP, 4 runs (10 atoms): 171 to 503 s each on 16 vCPUs (AMD EPYC, Intel Xeon).", "r²SCAN bands of a wire, in VASP (10 atoms): 733 s on 16 vCPUs (AMD EPYC).", "r²SCAN single point of a bulk crystal, in VASP (2 atoms): 65 s on 16 vCPUs (AMD EPYC).", "PBEsol bands of a wire, in VASP (10 atoms): 472 s on 16 vCPUs (AMD EPYC).", "PBEsol single point of a bulk crystal, in VASP (2 atoms): 31 s on 16 vCPUs (AMD EPYC).", "RPBE bands of a wire, in VASP (10 atoms): 349 s on 32 vCPUs (AMD EPYC).", "RPBE single point of a bulk crystal, in VASP (2 atoms): 30 s on 16 vCPUs (AMD EPYC).", "PBEsol bands with spin–orbit coupling of a wire, in VASP (10 atoms): 1,660 s on 16 vCPUs (AMD EPYC)."]}